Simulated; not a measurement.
{"formula": "CsLaP4O12", "space_group": "P2_1", "property": "electronic permittivity and Born charges", "method": {"name": "HSE06 perturbation theory, with the ions held, on the structure from r²SCAN", "program": "dft", "known_error": "In our tests of HSE06 on 19 crystals without moments, the electronic permittivity was typically 2% from the measured one, and at worst 35% too low."}, "notes": ["The indices and the reflectance, at normal incidence, hold well below the gap and above the vibrations, and the polarisability is by Clausius and Mossotti's relation. A single permittivity is a mean over directions, and the single index and the reflectance follow from the mean electronic permittivity. The principal indices are listed lowest first, and the birefringence is their spread.", "Tensors have x along a and y in the plane of a and b, and a Born tensor is that of the atom at its site's listed position, with a row for each direction of the field. An element's sites are numbered in the structure's order.", "The structure's stability wasn't tested in HSE06.", "The remaining notes are on the crystal's structure and ground state.", "The gap in r²SCAN is typically 20 to 30% too narrow, by our tests."], "values": {"electronic_permittivity": 2.37, "refractive_index": 1.54, "principal_refractive_indices": [1.537, 1.537, 1.542], "birefringence": 0.006, "reflectance_below_the_gap": 0.045, "electronic_polarisability_Å3_per_formula_unit": 22.2, "electronic_permittivity_tensor": [[2.38, 0, 0], [0, 2.36, 0], [0, 0, 2.36]], "born_charges_e": [{"site": "Cs", "mean": 1.32, "tensor": [[1.28, -0.05, -0.11], [-0.04, 1.3, 0.03], [-0.11, 0.03, 1.37]]}, {"site": "La", "mean": 4.31, "tensor": [[4.45, 0.18, 0.15], [0.24, 4.23, 0.02], [0.15, -0.07, 4.25]]}, {"site": "P1", "mean": 3.66, "tensor": [[3.79, -0.14, 0.27], [-0.51, 3.67, 0.16], [-0.07, 0.22, 3.51]]}, {"site": "P2", "mean": 3.41, "tensor": [[3.73, 0.26, -0.44], [0.12, 3.13, -0.31], [-0.04, 0.01, 3.36]]}, {"site": "P3", "mean": 3.62, "tensor": [[3.21, 0.09, 0.05], [0.17, 3.57, -0.34], [-0.13, -0.11, 4.07]]}, {"site": "P4", "mean": 3.58, "tensor": [[3.46, -0.24, -0.05], [-0.25, 3.86, -0.46], [0.12, -0.57, 3.43]]}, {"site": "O1", "mean": -1.61, "tensor": [[-2.59, 0.27, 0.03], [0.38, -1.05, -0.01], [-0.08, 0.02, -1.18]]}, {"site": "O2", "mean": -1.63, "tensor": [[-2.27, 0.52, -0.59], [0.32, -1.21, 0.31], [-0.4, 0.28, -1.42]]}, {"site": "O3", "mean": -1.69, "tensor": [[-1.22, -0.19, 0.01], [-0.25, -2.49, -0.69], [-0.06, -0.74, -1.35]]}, {"site": "O4", "mean": -1.66, "tensor": [[-1.27, -0.05, 0.62], [-0.04, -1.01, -0.24], [0.56, -0.39, -2.7]]}, {"site": "O5", "mean": -1.73, "tensor": [[-1.93, -0.85, 0.56], [-0.83, -1.81, 0.78], [0.54, 0.74, -1.46]]}, {"site": "O6", "mean": -1.82, "tensor": [[-2.05, 1.26, -0.39], [1.29, -2.3, 0.44], [-0.46, 0.54, -1.12]]}, {"site": "O7", "mean": -1.53, "tensor": [[-2.05, 0.25, -0.1], [0.35, -1.52, 0.04], [-0.06, -0.05, -1.01]]}, {"site": "O8", "mean": -1.54, "tensor": [[-1.18, -0.41, -0.05], [-0.46, -2.35, 0.14], [-0.06, 0.14, -1.1]]}, {"site": "O9", "mean": -1.72, "tensor": [[-0.99, 0.06, -0.09], [0.1, -1.55, 0.88], [-0.22, 0.99, -2.61]]}, {"site": "O10", "mean": -1.65, "tensor": [[-1.82, 0.34, 0.77], [0.34, -1.27, -0.44], [0.76, -0.44, -1.85]]}, {"site": "O11", "mean": -1.57, "tensor": [[-1.56, -0.58, -0.15], [-0.56, -1.65, -0.43], [-0.04, -0.31, -1.49]]}, {"site": "O12", "mean": -1.75, "tensor": [[-0.98, -0.03, -0.5], [-0.02, -1.56, -0.78], [-0.4, -0.65, -2.7]]}]}, "structure": {"cell": {"a": 7.262, "b": 9.34, "c": 8.883, "beta": 99.41}, "sites": [["Cs", "2a", 0.173, 0.0025, 0.1777], ["La", "2a", 0.2968, 0.837, 0.6973], ["P", "2a", 0.1479, 0.4621, 0.5441], ["P", "2a", 0.1956, 0.41, 0.2278], ["P", "2a", 0.4158, 0.6111, 0.072], ["P", "2a", 0.4392, 0.2299, 0.6267], ["O", "2a", 0.0038, 0.8674, 0.8161], ["O", "2a", 0.0355, 0.8883, 0.4897], ["O", "2a", 0.1591, 0.5979, 0.6316], ["O", "2a", 0.2281, 0.4917, 0.3893], ["O", "2a", 0.2291, 0.5382, 0.1157], ["O", "2a", 0.2926, 0.3546, 0.6406], ["O", "2a", 0.3445, 0.2999, 0.2312], ["O", "2a", 0.3458, 0.0893, 0.5931], ["O", "2a", 0.3557, 0.6826, 0.924], ["O", "2a", 0.424, 0.783, 0.4676], ["O", "2a", 0.427, 0.0068, 0.9102], ["O", "2a", 0.4559, 0.7346, 0.1984]], "relaxed_in": "r²SCAN", "starting_structure": "a measured one from the Crystallography Open Database"}, "ground_state": {"method": "r²SCAN", "program": "dft", "energy_above_hull_meV_per_atom": 0, "magnetic_order": "none"}, "run_times": {"this_property": ["HSE06 single point (36 atoms, 4 k-points): 10 s on 16 vCPUs (AMD EPYC).", "HSE06 DFPT permittivity and Born charges with their ground state (36 atoms, 4 k-points, further k-points of its own for the field's response): 68 s on 16 vCPUs (AMD EPYC).", "Together these used 21 vCPU-minutes."]}}